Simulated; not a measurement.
{"formula": "BaZnGa", "space_group": "P-1", "property": "optical response and colour of a metal", "method": {"name": "r²SCAN", "program": "dft", "known_error": "In our tests on 21 metals, its reflectance near 633 nm missed the measured one by 4 percentage points in the median, but by 19 to 28 in copper, TiN and AuAl₂, and in an earlier test by 38 in VN."}, "notes": ["The spectrum is that of independent particles, without local fields or spin–orbit coupling. The free electrons' damping isn't calculated, but taken as 0.1 eV. The transitions between bands are smeared by 0.1 eV, and their lifetimes, which would smooth peaks and dips, are left out.", "A reflectance is a flat surface's at normal incidence, and the colour is that of its mirror reflection in daylight. They and ε are means over polarisations. The film is free-standing and has that mean ε, and the sunlight is AM1.5G. The sphere is far smaller than the wavelength, and a value for a range is a mean over photon energy. The dip is the lowest clear local minimum from 390 to 750 nm, and its place is only rough.", "The lowest plasmon is taken as the first energy at which ε₁ rises through zero with an ε₂ under 2, or under 5 if that zero is sharp. The strongest peak of energy loss can lie far higher. Over 8 eV ε₁ often grazes zero, so the plasmon can be many eV wide, and another zero could have counted. Its energy hasn't been tested against measurement."], "structure": {"cell": {"a": 4.57, "b": 6.422, "c": 6.491, "alpha": 102.27, "beta": 102.63, "gamma": 104.15}, "sites": [["Ba", "2i", 0.2492, 0.322, 0.1915], ["Zn", "2i", 0.4659, 0.1028, 0.6984], ["Ga", "2i", 0.019, 0.7929, 0.3755]], "relaxed_in": "r²SCAN", "starting_structure": "a calculated one from the Alexandria database"}, "values": {"unscreened_plasma_energy_of_free_electrons_eV": 2.21, "least_unscreened_plasma_energy_over_polarisations_eV": 1.86, "polarisation_of_plasmon_and_onset": "in the direction in which the crystal conducts best", "lowest_plasmon_eV": 9.83, "interband_onset_eV": null, "reflectance_percent": {"450 nm": 45, "550 nm": 46, "633 nm": 48, "650 nm": 48}, "permittivity_at_633_nm": {"ε1": 5.3, "ε2": 17}, "dip_in_reflectance": {"wavelength_nm": 520, "reflectance_percent": 44}, "interband_ε2": {"0.5 eV": 25, "0.75 eV": 25, "1 eV": 20, "1.25 eV": 16, "1.5 eV": 15, "2 eV": 17, "3 eV": 15, "5 eV": 4.5}, "colour_CIELAB": {"L*": 74, "a*": 3, "b*": 0, "C*": 3}, "sunlight_absorbed_by_an_opaque_piece_percent": 53, "daylight_through_a_10_nm_film_percent": 29, "width_of_hyperbolic_range_eV": 0.0, "absorption_of_a_small_sphere_in_water_um2_per_um3": {"400 to 700 nm": 14, "700 to 1350 nm": 5.4}, "mean_interband_ε2_from_800_to_2500_nm": 20}, "ground_state": {"method": "r²SCAN", "program": "dft", "energy_above_hull_meV_per_atom": 28, "magnetic_order": "none"}, "notes_on_the_results": {"notes": ["The free electrons' plasma energy is 2.21 eV (2.6 at 25° from a, 2.1 at 13° from b and 1.9 at 33° from c). The plasmon is given for light polarised in the direction in which the crystal conducts best. That polarisation's ε₁ first rises through zero at 0.46 eV, but with an ε₂ of 47 that is too damped to count as a plasmon. The lowest zero that is sharp, or has little loss, is the plasmon at 9.83 eV.", "For light polarised in the direction in which the crystal conducts best, the ε₂ of the transitions between bands is already over 1 at 0.3 eV, the lowest energy that is looked at, so no onset is given. A clear window, in which it stays under 1 just above the plasmon, is looked for only where the plasmon lies under 5 eV.", "At 633 nm, by axis, ε is −2.1 + 19i at 18° from a, 5.5 + 13i at 31° from c and 13 + 20i at 57° from b. Depending on the polarisation, the reflectance runs from 41 to 55%, a contrast of 14 points.", "The absorption of a small sphere of it in water has no strong, clear peak between 0.5 and 5 eV, but rises to 120 μm² per μm³ by 5 eV. The sphere's plasmon needs ε₁ near −3.5 and a small ε₂.", "From 2.50 eV to 3.47 eV, ε₁ is negative for one polarisation and positive for another, and that is the widest of several such stretches. But to count as hyperbolic it has to be larger in size than ε₂ in both, and no such range is 0.05 eV wide. Within that stretch it comes nearest at 3.01 eV, where ε is −5.0 + 16i at 9° from a and 3.9 + 12i at 38° from c."]}, "run_times": {"this_property": ["r²SCAN single point with independent-particle optics (6 atoms, 360 k-points, 90-point k-mesh for the optics, 94 bands, k·p interpolation between the k-points): 25 s on 16 vCPUs (Intel Xeon)."]}}